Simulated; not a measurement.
{"formula": "Li3As", "space_group": "P6_3/mmc", "property": "effective masses", "method": {"name": "r²SCAN without spin–orbit coupling or phonons, as the bare bands' conductivity masses, averaged over each edge's carriers at 300 K", "program": "The DFT code and BoltzTraP2 26.3.1", "known_error": "In our tests against HSE06 with spin–orbit coupling, r²SCAN's mean masses were 8% off for the electrons of 12 semiconductors and 13% off for the holes of nine, which were mostly too light."}, "notes": ["A carrier's mass is the harmonic mean over directions.", "The distance to the next band is the least at one k-point, among the states within 0.1 eV of the edge.", "Spin–orbit coupling splits a degenerate valence top, and can make the holes' density-of-states mass lighter."], "caution": "The crystal's structure or ground state is in some doubt; see the notes after the results.", "structure": {"cell": {"a": 4.353, "c": 7.772}, "sites": [["Li", "2b", 0, 0, 0.25], ["Li", "4f", "1/3", "2/3", 0.5848], ["As", "2c", "1/3", "2/3", 0.25]], "relaxed_in": "r²SCAN", "starting_structure": "a measured one from the Crystallography Open Database"}, "values": {"electron_mass_mₑ": 0.31, "electron_masses_by_direction_mₑ": {"in the ab plane": 0.36, "along c": 0.24}, "electron_density_of_states_mass_mₑ": 0.49, "effective_density_of_conduction_states_at_300_K_per_cm3": 8.7e+18, "conduction_bottom_at": "K", "distance_to_the_next_conduction_band_eV": 3.97, "hole_mass_mₑ": 0.94, "hole_masses_by_direction_mₑ": {"in the ab plane": 0.73, "along c": 2.1}, "hole_density_of_states_mass_mₑ": 1.8, "effective_density_of_valence_states_at_300_K_per_cm3": 6e+19, "valence_top_at": "Γ", "distance_to_the_next_valence_band_eV": 0.0}, "ground_state": {"method": "r²SCAN", "program": "dft", "energy_above_hull_meV_per_atom": 0, "magnetic_order": "none"}, "notes_on_the_results": {"notes": ["Two bands meet at the valence top.", "The remaining notes are on the crystal's structure and ground state.", "Learned potentials relaxed some other structures of this formula and put them higher, and DFT didn't calculate them, so one may still be lower.", "At its size, the gap in r²SCAN is typically 20 to 40% too narrow, by our tests, and can be under half the real one."]}, "run_times": {"this_property": ["r²SCAN single point with band energies, 4 runs (8 atoms, 81 k-points): from 7 s (bands at 31 k-points) to 11 s (bands at 121 k-points) on 4 vCPUs (AMD EPYC), summing to 37 s.", "r²SCAN single point with band energies, 2 runs (8 atoms, 81 k-points, bands at 320 k-points): 6 s each on 16 vCPUs (AMD EPYC).", "BoltzTraP2, band interpolation and Boltzmann transport (8 atoms, 5 bands, 305 irreducible k-points): 34 s on 4 vCPUs (AMD EPYC).", "Together these used 7.9 vCPU-minutes."]}}